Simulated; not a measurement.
{"formula": "TlBa2FeO5", "space_group": "Cmc2_1", "property": "effective masses", "method": {"name": "r²SCAN+U without spin–orbit coupling or phonons, as the bare bands' conductivity masses, averaged over each edge's carriers at 300 K", "program": "The DFT code and BoltzTraP2 26.3.1"}, "notes": ["A carrier's mass is the harmonic mean over directions.", "The distance to the next band is the least at one k-point, among the states within 0.1 eV of the edge.", "The moments are held in their order, which a real crystal may have lost at 300 K. Another order, even of nearly the same energy, can halve or double a heavy mass.", "Values are capped at 50 mₑ. A heavier mass is only rough, and the interpolation's noise can make it far too light.", "These masses can depend strongly on the U, and with the same U two codes differed by a quarter in one of our tests. Real carriers in such a crystal may hop as small polarons, which are left out.", "The remaining notes are on the crystal's structure and ground state.", "In our tests on oxides, the gap in r²SCAN with a U missed measured ones by 0.5 eV on average, and was about as often too wide as too narrow.", "r²SCAN+U can choose the wrong magnetic order, or give one to a crystal that really has none."], "caution": "Some of these results are doubtful; see the notes after them.", "values": {"electron_mass_mₑ": 0.49, "electron_masses_by_direction_mₑ": {"along b": 0.45, "along a": 0.45, "along c": 0.59}, "electron_density_of_states_mass_mₑ": 0.48, "effective_density_of_conduction_states_at_300_K_per_cm3": 8.2e+18, "distance_to_the_next_conduction_band_of_its_spin_eV": 0.65, "hole_mass_mₑ": 14, "hole_masses_by_direction_mₑ": {"along a": 8.9, "along c": 10, "along b": "over 50"}, "hole_density_of_states_mass_mₑ": 19, "effective_density_of_valence_states_at_300_K_per_cm3": 2.1e+21, "distance_to_the_next_valence_band_of_its_spin_eV": 0.0}, "structure": {"cell": {"a": 3.511, "b": 15.579, "c": 10.78}, "sites": [["Tl", "4a", 0, 0.2157, 0], ["Ba", "4a", 0, 0.1115, 0.3383], ["Ba", "4a", 0, 0.1257, 0.7096], ["Fe", "4a", 0, 0.4468, 0.5714], ["O", "4a", 0, 0.0425, -0.0004], ["O", "4a", 0, 0.2913, 0.3652], ["O", "4a", 0, 0.328, 0.6318], ["O", "4a", 0, 0.354, 0.0214], ["O", "4a", 0, 0.4976, 0.726]], "relaxed_in": "r²SCAN+U (U = 2.5 eV on Fe)", "starting_structure": "a calculated one from the Alexandria database"}, "ground_state": {"method": "r²SCAN+U", "program": "dft", "energy_above_hull_meV_per_atom": 49, "magnetic_order": "antiferromagnetic"}, "notes_on_the_results": {"notes": ["Holes: 8.95 mₑ along a, 10.4 along c and 170 along b, with a harmonic mean of 14.0. Their density-of-states mass, with all bands and valleys, is 19.1 mₑ. Two bands of one spin meet at the edge, to within 5 meV.", "The magnetic cell is twice as large as the crystal's primitive cell. That folds the bands, so the next band can be the same one, brought from another wavevector."], "on_the_method": {"known_error": "We have no test on magnets or on bands as narrow as its holes', whose masses depend strongly on the functional and the U, and whose real carriers often hop as small polarons."}}, "run_times": {"this_property": ["r²SCAN+U single point with band energies, 7 runs (36 atoms, 72 k-points, spin-polarised): from 48 s (bands at 42 k-points) to 19 min (bands at 320 k-points) on 16 vCPUs, summing to 55 min.", "BoltzTraP2, band interpolation and Boltzmann transport (36 atoms, 28 bands, 507 irreducible k-points): 16 s on 4 vCPUs (AMD EPYC).", "Together these used 15 vCPU-hours."]}}